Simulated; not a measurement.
{"formula": "NaGaPH", "space_group": "P3m1", "property": "refractive index and optical absorption", "method": {"name": "r²SCAN by independent particles, moved to HSE06's gap, without excitons, local fields, phonons or spin–orbit coupling", "program": "dft", "known_error": "In our tests on 54 crystals with direct gaps over 1.2 eV, it missed the refractive index measured below the gap by 3% on average, while Abbe numbers were about a quarter too high, and absorption near the edge was often only half the measured."}, "notes": ["The onsets share the error of HSE06's gap. In our tests on 150 semiconductors to which it gave 1 to 4 eV, HSE06 missed the measured gap by 0.3 eV on average, and was up to about 1 eV too narrow in ionic ones.", "The remaining notes are on the crystal's structure and ground state.", "The gap in r²SCAN is typically 20 to 30% too narrow, by our tests."], "caution": "The crystal's structure or ground state is in some doubt; see the notes after the results.", "structure": {"cell": {"a": 3.818, "c": 5.474}, "sites": [["Na", "1a", 0, 0, 0], ["Ga", "1b", "1/3", "2/3", 0.479], ["P", "1c", "2/3", "1/3", 0.6301], ["H", "1b", "1/3", "2/3", 0.1792]], "relaxed_in": "r²SCAN", "starting_structure": "a calculated one, made by putting other elements into a structure from the Materials Project or the Crystallography Open Database and relaxing it with the learned potential PET-OMat"}, "values": {"refractive_index_at_long_wavelengths": 2.48, "electronic_permittivity": 6.16, "refractive_index_at_589_nm": 2.67, "refractive_index_at_589_nm_by_polarisation": {"across c": 2.8, "along c": 2.38}, "birefringence_at_long_wavelengths": 0.322, "birefringence_at_589_nm": 0.417, "abbe_number": 10, "onset_of_direct_absorption_at_1_per_μm_eV": 3.17, "onset_above_band_gap_eV": 0.54, "onset_of_direct_absorption_at_10_per_μm_eV": 3.65, "direct_absorption_at_589_nm_per_μm": 0, "efficiency_of_an_ideal_solar_cell_0.5_μm_thick_by_direct_absorption_percent": 2.4}, "ground_state": {"method": "r²SCAN", "program": "dft", "energy_above_hull_meV_per_atom": 16, "magnetic_order": "none"}, "notes_on_the_results": {"notes": ["Every transition is moved up by 0.40 eV, which makes the least direct gap 3.14 eV, as in HSE06. The band gap in HSE06 is 2.63 eV, and without phonons nothing is absorbed between the two.", "The transition across r²SCAN's least direct gap, at A, is allowed: its Kane energy 2|p|²/m is 12.54 eV, as a mean over polarisations (19 across c and 0.00 along c). That is summed over the 2 transitions within about 0.03 eV of the lowest.", "Some polarisation reaches 1 per μm at 3.15 eV, and at 3.40 eV all of them do, a spread of 0.25 eV. By axis, it is first reached at 3.15 eV across c and 3.40 eV along c.", "Up to 10 eV, the mean ε₂, smoothed by 0.1 eV, has a peak of 18 at 4.7 eV.", "Sunlight (AM1.5G) offers 4.8 mA/cm² above the band gap of 2.63 eV, of which a film 500 nm thick on a mirror, with no reflection at its front, absorbs 1.1 by direct transitions. With only the radiative loss of a perfect absorber with that gap, a film's efficiency would be 2.4%. With so indirect a gap a real film also absorbs with a phonon's help, as silicon does, and could be far more efficient.", "The remaining notes are on the crystal's structure and ground state.", "The crystal lies 16 meV per atom above another structure of this formula, one from Alexandria in space group P6_3mc."]}, "run_times": {"this_property": ["HSE06 single point with band energies (4 atoms, 144 k-points, bands at 2 k-points): 9 s on 16 vCPUs (Intel Xeon).", "r²SCAN single point with independent-particle optics (4 atoms, 288 k-points, 29 bands, k·p interpolation between the k-points): 10 s on 4 vCPUs (AMD EPYC).", "r²SCAN single point with independent-particle optics (4 atoms, 288 k-points, 1 k-point for the optics, 8 empty bands): 4 s on 4 vCPUs (AMD EPYC).", "Together these used 3.3 vCPU-minutes."]}}